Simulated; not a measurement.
{"formula": "SrPdBi3", "space_group": "Pmn2_1", "property": "optical response and colour of a metal", "method": {"name": "r²SCAN+rVV10", "program": "dft", "known_error": "In our tests on 21 metals, its reflectance near 633 nm missed the measured one by 4 percentage points in the median, but by 19 to 28 in copper, TiN and AuAl₂, and in an earlier test by 38 in VN."}, "notes": ["The spectrum is that of independent particles, without local fields or spin–orbit coupling. The free electrons' damping isn't calculated, but taken as 0.1 eV. The transitions between bands are smeared by 0.1 eV, and their lifetimes, which would smooth peaks and dips, are left out.", "A reflectance is a flat surface's at normal incidence, and the colour is that of its mirror reflection in daylight. They and ε are means over polarisations. The film is free-standing and has that mean ε, and the sunlight is AM1.5G. The sphere is far smaller than the wavelength, and a value for a range is a mean over photon energy.", "The lowest plasmon is taken as the first energy at which ε₁ rises through zero with an ε₂ under 2, or under 5 if that zero is sharp. The strongest peak of energy loss can lie far higher. Over 8 eV ε₁ often grazes zero, so the plasmon can be many eV wide, and another zero could have counted. Its energy hasn't been tested against measurement."], "structure": {"cell": {"a": 7.043, "b": 6.413, "c": 6.556}, "sites": [["Sr", "2a", 0, 0.1675, 0], ["Pd", "2a", 0, 0.6028, 0.2607], ["Bi", "2a", 0, 0.8952, 0.5621], ["Bi", "4b", 0.2424, 0.3182, 0.4557]], "relaxed_in": "r²SCAN+rVV10", "starting_structure": "a calculated one from the Alexandria database"}, "values": {"unscreened_plasma_energy_of_free_electrons_eV": 3.66, "least_unscreened_plasma_energy_over_polarisations_eV": 3.54, "polarisation_of_plasmon_and_onset": "none, as they are those of the mean ε", "lowest_plasmon_eV": 11.4, "interband_onset_eV": null, "reflectance_percent": {"450 nm": 52, "550 nm": 53, "633 nm": 54, "650 nm": 54}, "permittivity_at_633_nm": {"ε1": -2.0, "ε2": 18}, "interband_ε2": {"0.5 eV": 68, "0.75 eV": 38, "1 eV": 30, "1.25 eV": 27, "1.5 eV": 23, "2 eV": 18, "3 eV": 12, "5 eV": 6.7}, "plasmonic_quality_−ε1/ε2_at_633_nm": 0.11, "colour_CIELAB": {"L*": 78, "a*": 1, "b*": 1, "C*": 1}, "sunlight_absorbed_by_an_opaque_piece_percent": 41, "daylight_through_a_10_nm_film_percent": 26, "width_of_hyperbolic_range_eV": 0.0, "absorption_of_a_small_sphere_in_water_um2_per_um3": {"400 to 700 nm": 17, "700 to 1350 nm": 6.2}, "mean_interband_ε2_from_800_to_2500_nm": 34}, "ground_state": {"method": "r²SCAN+rVV10", "program": "dft", "energy_above_hull_meV_per_atom": 75, "magnetic_order": "none"}, "notes_on_the_results": {"notes": ["The free electrons' plasma energy is 3.66 eV (3.6 along a, 3.5 along b and 3.8 along c). With the transitions between bands, the lowest plasmon lies at 11.40 eV, where the mean ε₁ rises through zero and ε₂, with the free electrons' part, is 1.0.", "The mean ε₂ of the transitions between bands is already over 1 at 0.3 eV, the lowest energy that is looked at, so no onset is given. A clear window, in which it stays under 1 just above the plasmon, is looked for only where the plasmon lies under 5 eV.", "At 633 nm, depending on the polarisation, it reflects 59% along a, 53% along b and 51% along c, a contrast of 8 points.", "The absorption of a small sphere of it in water has no strong, clear peak between 0.5 and 5 eV, but rises to 79 μm² per μm³ by 5 eV. The sphere's plasmon needs ε₁ near −3.5 and a small ε₂.", "From 2.40 eV to 3.56 eV, ε₁ is negative for one polarisation and positive for another, and that is the widest of several such stretches. But to count as hyperbolic it has to be larger in size than ε₂ in both, and no such range is 0.05 eV wide. Within that stretch it comes nearest at 3.00 eV, where ε is −7.5 + 10i along a, −0.76 + 15i along b and 2.3 + 11i along c."]}, "run_times": {"this_property": ["r²SCAN+rVV10 single point with independent-particle optics (10 atoms, 200 k-points, 100-point k-mesh for the optics, 175 bands, k·p interpolation between the k-points): 3.8 min on 4 vCPUs (Intel Xeon)."]}}